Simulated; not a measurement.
{"reaction": "Li(thd) → Li + thd", "what": "Loss of thd from (2,2,6,6-tetramethyl-3,5-heptanedionato)lithium as a radical, in the gas", "ligands": {"thd": "2,2,6,6-tetramethyl-3,5-heptanedionato"}, "about": "Each species is calculated as one uncharged molecule in vacuum, in its lowest form found, whatever its form in a real solid, liquid or vapour. Molecules are chosen to fill series, and some have never been made.", "series": ["Loss of thd from M(thd) as a radical, in the gas", "Loss of X from LiX as a radical, in the gas"], "method": {"program": "The DFT code, in Gaussian basis sets, with all electrons and scalar relativity (X2C).", "structures": "Shapes, conformers and spins were searched with the learned potential OrbMol-v2. The lowest few of each spin were then relaxed in PBE0-D3(BJ), which also gave the harmonic vibrations. That used x2c-TZVPPall on C and H, and the energies' basis on other atoms.", "energies": "Single points on those structures, each with a search for lower electronic states, in x2c-TZVPPall (quadruple zeta from K on) with added diffuse functions, and with no counterpoise correction. Open shells are unrestricted, and so is a singlet where that lowers it. Each species has the spin that is lowest in ωB97M-V, which is the main method. ωB97M(2) is a double hybrid.", "CCSD(T)": "On restricted Hartree–Fock orbitals, in x2c-TZVPPall, plus MP2's change on going to x2c-QZVPPall with added diffuse functions. Hf to Hg instead have cc-pwCVTZ-PP and cc-pwCVQZ-PP, with core potentials. The valence is correlated, with any shells just under it, and the rest is frozen. It isn't extrapolated to a complete basis.", "thermal_terms": "An ideal gas at 1 bar, of rigid rotors with PBE0-D3(BJ)'s unscaled harmonic vibrations. The entropy of modes under about 100 cm⁻¹ is damped by Grimme's formula. Only one conformer counts, so entropies and free energies of floppy molecules are rough. All the methods share these terms, and the spin–orbit shift.", "charges_and_bond_orders": "Intrinsic charges and spin populations come from the DFT code's own form of intrinsic atomic orbitals, and bond orders are Wiberg–Mayer indices in similar orbitals.", "spin_orbit_coupling": "Only degenerate radicals' first-order lowering is counted, from their PBE0 orbitals, or for a free atom from the DFT code's built-in PBE atom."}, "check_against_measurements": "This reaction counts as unchecked, as the check had too few cases like it. On 36 measured main-group bond enthalpies (nearly all to H, halogens or alkyls, and none of them to Ga or In), ωB97M-V is off by a mean of 10 kJ/mol (3.1%), and passes the marks that were set beforehand.", "check_of_the_search": "Of 139 random reactions that were searched again, with 2.5 times the effort and other random starts, 0 of 263 species and 2 of 32 saddles came out over 4 kJ/mol lower. The largest fall in a barrier was 41 kJ/mol (13%). The reaction enthalpies moved by a mean of 0.1 kJ/mol (0.04%). That leaves out 1 whose repeat hadn't ended.", "products_less_reactants": {"enthalpy_at_298_K_kJ_per_mol": {"ωB97M-V": 492.8, "PBE0-D3(BJ)": 473.2, "r²SCAN-D4": 475.6, "ωB97M(2)": 485.7, "CCSD(T)": 490.2}, "agreement": "The 5 values agree on its sign. They span 20 kJ/mol, or 4% of ωB97M-V's.", "its_parts_kJ_per_mol": {"ωB97M-V electronic energy": 500.6, "spin–orbit shift": 0.0, "PBE0-D3(BJ) zero-point energy": -13.6, "heating to 298 K": 5.8}, "PBE0-D3(BJ)_entropy_at_298_K_J_per_mol_K": 155, "ωB97M-V_Gibbs_energy_at_1_bar_kJ_per_mol": {"298 K": 447, "500 K": 415, "700 K": 384}, "D3(BJ)_dispersion's_part_of_PBE0's_value_kJ_per_mol": 1.7}, "the_broken_bond_in_PBE0-D3(BJ)": {"ligand": "thd", "binds": "by 2 of its 2 possible donor atoms", "distances_Å": {"Li–O": [1.765, 1.765]}, "sum_of_those_bonds'_orders": 0.26, "ligand's_intrinsic_charge_e": -0.88, "ligand's_Bader_charge_e": -0.91, "electronic_energy_to_part_the_unrelaxed_fragments_kJ_per_mol": 521, "their_relaxation_afterwards_kJ_per_mol": {"the rest": 0, "the ligand": -41}}, "ceilings_on_the_rate": {"method": "A rough ceiling, as no path was searched: the equilibrium constant, times the rate at which the two products would rejoin if every collision of hard spheres 5 Å across did so, and at most kT/h. A barrier to rejoining, a change of spin or the need to line up makes the real rate lower, perhaps by powers of ten. It's the forward rate alone, in the high-pressure limit, so a small molecule at a reactor's pressure can be far slower, and a surface far faster. The rates aren't checked against measurements, and an error of 10 kJ/mol changes one 8-fold at 300 °C. The methods share their entropies, whose error can be tenfold too, and isn't in the spread.", "200 °C": {"log10_of_the_rate_per_s": {"ωB97M-V": -36.1, "PBE0-D3(BJ)": -34.0, "r²SCAN-D4": -34.2, "ωB97M(2)": -35.4, "CCSD(T)": -35.9}, "spread_across_methods_in_powers_of_ten": 2.2, "in_ωB97M-V": {"set_by": "the products' parting", "ΔH_kJ_per_mol": 494, "log10_of_the_prefactor_of_exp(−ΔH/RT)_per_s": 18.4}}, "300 °C": {"log10_of_the_rate_per_s": {"ωB97M-V": -26.7, "PBE0-D3(BJ)": -24.9, "r²SCAN-D4": -25.1, "ωB97M(2)": -26.0, "CCSD(T)": -26.5}, "spread_across_methods_in_powers_of_ten": 1.8, "in_ωB97M-V": {"set_by": "the products' parting", "ΔH_kJ_per_mol": 494, "log10_of_the_prefactor_of_exp(−ΔH/RT)_per_s": 18.4}}, "400 °C": {"log10_of_the_rate_per_s": {"ωB97M-V": -20.0, "PBE0-D3(BJ)": -18.5, "r²SCAN-D4": -18.7, "ωB97M(2)": -19.5, "CCSD(T)": -19.8}, "spread_across_methods_in_powers_of_ten": 1.5, "in_ωB97M-V": {"set_by": "the products' parting", "ΔH_kJ_per_mol": 495, "log10_of_the_prefactor_of_exp(−ΔH/RT)_per_s": 18.3}}}, "species": [{"species": "Li(thd)", "name": "(2,2,6,6-tetramethyl-3,5-heptanedionato)lithium", "formula": "C11H19LiO2", "spin": "singlet", "starts_relaxed": {"by the learned potential": 36, "by DFT, until clearly higher": 2}, "in_PBE0-D3(BJ)": {"bonds_to_the_centre": [{"ligand": "thd", "count": 1, "binds": "by 2 of its 2 possible donor atoms", "distances_Å": {"Li–O": [1.765, 1.765]}, "sum_of_those_bonds'_orders": 0.26, "ligand's_intrinsic_charge_e": -0.88}], "angles_degrees": {"O–Li–O": [106]}, "centre's_charge_e": {"intrinsic": 0.88, "Bader": 0.91}, "dipole_moment_D": 1.67, "highest_filled_level_eV": -6.14, "orbital_gap_eV": 5.48, "zero_point_energy_kJ_per_mol": 744.4, "entropy_at_298_K_J_per_mol_K": 506, "strongest_harmonic_infrared_bands_[cm⁻¹,km/mol]": [[1499, 786], [1558, 443], [1642, 371], [3044, 166], [3116, 183]], "atoms_Å": "Li 0.000 0.000 0.000; C -0.104 4.428 0.767; C 0.929 3.612 1.548; C 0.408 3.355 2.964; C 2.230 4.400 1.629; C 1.057 2.251 0.853; O -0.013 1.585 0.777; C 2.300 1.825 0.354; C 2.541 0.605 -0.298; C 3.950 0.260 -0.796; C 3.859 0.031 -2.306; C 4.371 -1.043 -0.110; C 4.994 1.332 -0.515; O 1.663 -0.275 -0.523; H -0.281 5.384 1.267; H -1.048 3.888 0.701; H 0.246 4.636 -0.246; H -0.528 2.798 2.932; H 1.131 2.782 3.549; H 0.234 4.305 3.476; H 2.994 3.865 2.197; H 2.630 4.626 0.639; H 2.046 5.350 2.136; H 3.136 2.488 0.483; H 3.122 -0.739 -2.533; H 3.570 0.949 -2.824; H 4.829 -0.286 -2.696; H 4.455 -0.906 0.971; H 5.344 -1.366 -0.487; H 3.642 -1.829 -0.302; H 5.962 1.004 -0.901; H 5.110 1.516 0.555; H 4.747 2.277 -1.003"}}, {"species": "Li", "name": "lithium atom", "formula": "Li", "spin": "doublet", "⟨S²⟩_in_ωB97M-V": 0.75, "in_PBE0-D3(BJ)": {"centre's_intrinsic_spin_population": 1.0, "dipole_moment_D": 0.0, "highest_filled_level_eV": -3.81, "orbital_gap_eV": 3.04, "zero_point_energy_kJ_per_mol": 0.0, "entropy_at_298_K_J_per_mol_K": 139, "atoms_Å": "Li 0.000 0.000 0.000"}}, {"species": "thd", "name": "the neutral radical of the 2,2,6,6-tetramethyl-3,5-heptanedionato ligand", "formula": "C11H19O2", "smiles": "CC(C)(C)C(=O)C=C([O])C(C)(C)C", "spin": "doublet", "⟨S²⟩_in_ωB97M-V": 0.768}], "run_times": ["search over shapes, conformers and spins, with the learned potential OrbMol-v2, 2 runs (32 to 33 atoms): 176 to 276 s each on 4 vCPUs (AMD EPYC).", "PBE0-D3(BJ) relaxations and vibrations, in the DFT code, 2 runs (32 to 33 atoms): 229 to 252 s each on 16 vCPUs (AMD EPYC).", "single points in four functionals, with PBE0's charges and bond orders, in the DFT code, 2 runs (32 to 33 atoms): 104 to 169 s each on 16 vCPUs (AMD EPYC).", "PBE0-D3(BJ) relaxations and vibrations, in the DFT code (1 atoms): 8 s on 4 vCPUs (AMD EPYC).", "single points in four functionals, with PBE0's charges and bond orders, in the DFT code (1 atoms): 13 s on 4 vCPUs (AMD EPYC).", "CCSD(T) in a triple-zeta basis, and MP2 in a quadruple-zeta one, in the DFT code, 2 runs (32 to 33 atoms): 78 to 175 s each on one H200.", "CCSD(T) in a triple-zeta basis, and MP2 in a quadruple-zeta one, in the DFT code (1 atoms): 5 s on 4 vCPUs (AMD EPYC).", "PBE0-D3(BJ) single points of the two unrelaxed fragments, in the DFT code (32 atoms): 62 s on 8 vCPUs (AMD EPYC)."]}